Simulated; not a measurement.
{"formula": "Nb2NiRh", "space_group": "P4/mmm", "property": "relaxed structure and formation energy", "method": {"name": "r²SCAN", "program": "dft", "known_error": "On alloys and other crystals with few anions or none in our tests, it missed measured formation enthalpies by 0.05 eV per atom and volumes by 1.5% on average. Its competing phases and elements may have used any of our builds. Put on one zero, their energies agreed within 0.13 meV per atom in nine of ten, but about one magnetic run in fifty ended in another state."}, "notes": ["A learned potential took the relaxation's first steps, and DFT finished it. No distortion of lower symmetry was looked for, except any that an order of spins or orbitals brings, so the crystal may be unstable against one.", "The hull is built from a list of measured and predicted phases of these elements, in the same method. Most of those were relaxed by a learned potential and then loosely by DFT, which in a few left the potential's cell as it was.", "In our tests the cohesive energies of 22 transition metals missed by 0.4 eV per atom on average, and a compound carries its elements' errors in proportion.", "The states at the Fermi level are averaged over about 0.1 eV.", "The formation energy is relative to bcc Nb, ferromagnetic fcc Ni and fcc Rh.", "Our list of phases has no other structure of this formula, so none was compared."], "structure": {"cell": {"a": 3.917, "c": 3.869}, "sites": [["Nb", "2e", 0, 0.5, 0.5], ["Ni", "1a", 0, 0, 0], ["Rh", "1c", 0.5, 0.5, 0]], "relaxed_in": "r²SCAN", "before_relaxation": {"source": "a calculated one from the Alexandria database", "space_group": "P4/mmm", "cell": {"a": 3.952, "c": 3.914}, "sites": [["Nb", "2e", 0, 0.5, 0.5], ["Ni", "1a", 0, 0, 0], ["Rh", "1c", 0.5, 0.5, 0]]}}, "values": {"formation_energy_eV_per_atom": -0.297, "energy_above_hull_meV_per_atom": 55, "cohesive_energy_eV_per_atom": 6.04, "band_gap_eV": 0.0, "states_at_fermi_level_per_eV_per_atom": 0.89, "unenhanced_sommerfeld_coefficient_mJ_per_K2_per_mol_of_atoms": 2.09, "density_g_per_cm3": 9.72, "volume_Å3_per_atom": 14.84, "magnetic_order": "none", "dimensions_of_bonding": 3, "is_polar": false, "nearest_neighbours_Å": {"Nb–Ni": 2.75, "Nb–Rh": 2.75}, "neighbours": {"Nb": "4 Ni at 2.75 Å, 4 Rh at 2.75 Å and 4 Nb at 2.77 Å [cuboctahedron]", "Ni": "8 Nb at 2.75 Å and 4 Rh at 2.77 Å [cuboctahedron]", "Rh": "8 Nb at 2.75 Å and 4 Ni at 2.77 Å [cuboctahedron]"}, "shortest_distances_of_other_pairs_Å": {"Ni–Ni": 3.87, "Rh–Rh": 3.87}, "lowest_mixture_of_other_formulas": [{"formula": "Nb2Rh", "space_group": "P4_2/mnm", "share_of_atoms": 0.5, "formation_energy_eV_per_atom": -0.365, "structure_is_from": "Alexandria"}, {"formula": "NbNi3", "space_group": "Pmmn", "share_of_atoms": 0.333, "formation_energy_eV_per_atom": -0.281, "structure_is_from": "the Materials Project"}, {"formula": "NbRh", "space_group": "P4/mmm", "share_of_atoms": 0.167, "formation_energy_eV_per_atom": -0.452, "structure_is_from": "the Materials Project"}], "energy_above_that_mixture_meV_per_atom": 55}, "notes_on_the_results": {"notes": ["No lower state came from starting with parallel or opposed spins. The first, coarse run had moments, which died in the relaxation."]}, "run_times": {"relaxation_and_ground_state": ["The learned potential PET-OMat, first guess at the structure, which DFT may not use (4 atoms): 11 s on 4 vCPUs (AMD EPYC).", "r²SCAN single point, 17 runs: from 5 s (4 atoms, 128 k-points, spin-polarised) to 15 s (8 atoms, 294 k-points, spin-polarised, light settings) on 4 vCPUs, summing to 2.6 min.", "r²SCAN relaxation, 2 runs (4 atoms, 588 k-points, spin-polarised, 5 steps): 14 to 16 s each on 4 vCPUs (AMD EPYC).", "r²SCAN relaxation (4 atoms, 3,528 k-points, 4 steps): 11 s on 16 vCPUs (AMD EPYC).", "r²SCAN single point with band energies (4 atoms, 686 k-points, bands at 333 k-points): 19 s on 4 vCPUs (AMD EPYC).", "Together these used 18 vCPU-minutes."]}}